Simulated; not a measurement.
{"series": "Y adatoms on metals' bcc (211) faces", "what_changes": "the substrate's metal", "about": "These values are gathered from the members' own records, and the series may have further members that aren't given here. A pair of members is compared in the methods that have both. The methods disagree on it if two put it in opposite orders, each by more than any stated margin, and it's otherwise too close to tell if one is within that margin. Signs are counted likewise. A percentage is null where the mean size is within the margin. Agreement between methods doesn't show that they're right.", "quantities": [{"quantity": "barrier for hopping, in the easiest direction, in eV", "methods_and_checks": ["Plane-wave PAW in the DFT code. Sites and paths were searched on a learned potential that was corrected to each member's first method, and were converged in every semilocal one, while any hybrid's values are single points. A barrier for hopping is the highest saddle on the lowest route that was found from the adatom's lowest site to a copy of it, less that site's energy. On flat faces, mostly of metals, r²SCAN+rVV10's barriers have a median error of 26% against 87 measurements, which misses our mark of 20%."], "members": [{"member": "Mo(211)", "note": "Its own record lists a doubt.", "r²SCAN+rVV10": 0.256, "PBEsol": 0.261, "RPBE": 0.241}, {"member": "W(211)", "note": "Its own record lists a doubt.", "PBEsol": 0.32, "r²SCAN+rVV10": 0.318, "RPBE": 0.304}], "agreement": {"margin": 0.02, "all methods": {"on_each_member's_sign": {"agree": 2, "disagree": 0}, "on_each_pair's_order": {"agree": 1, "disagree": 0}}, "PBEsol against r²SCAN+rVV10": {"on_each_member's_sign": {"agree": 2, "disagree": 0}, "on_each_pair's_order": {"agree": 1, "disagree": 0}, "mean_difference": 0.0035, "mean_absolute_difference_as_percent_of_the_mean_size": 1.2, "mean_absolute_difference_in_changes_between_members_as_percent_of_their_mean_size": 4.8}, "RPBE against r²SCAN+rVV10": {"on_each_member's_sign": {"agree": 2, "disagree": 0}, "on_each_pair's_order": {"agree": 1, "disagree": 0}, "mean_difference": -0.0145, "mean_absolute_difference_as_percent_of_the_mean_size": 5.1, "mean_absolute_difference_in_changes_between_members_as_percent_of_their_mean_size": 1.6}}}, {"quantity": "barrier for hopping, in any other direction, in eV", "methods_and_checks": ["Plane-wave PAW in the DFT code. Sites and paths were searched on a learned potential that was corrected to each member's first method, and were converged in every semilocal one, while any hybrid's values are single points. A barrier for hopping is the highest saddle on the lowest route that was found from the adatom's lowest site to a copy of it, less that site's energy. On flat faces, mostly of metals, r²SCAN+rVV10's barriers have a median error of 26% against 87 measurements, which misses our mark of 20%."], "members": [{"member": "Mo(211)", "note": "Its own record lists a doubt.", "r²SCAN+rVV10": 1.971, "PBEsol": 1.998, "RPBE": 1.825}, {"member": "W(211)", "note": "Its own record lists a doubt.", "PBEsol": 2.157, "r²SCAN+rVV10": 2.121, "RPBE": 1.955}], "agreement": {"margin": 0.02, "all methods": {"on_each_member's_sign": {"agree": 2, "disagree": 0}, "on_each_pair's_order": {"agree": 1, "disagree": 0}}, "PBEsol against r²SCAN+rVV10": {"on_each_member's_sign": {"agree": 2, "disagree": 0}, "on_each_pair's_order": {"agree": 1, "disagree": 0}, "mean_difference": 0.0315, "mean_absolute_difference_as_percent_of_the_mean_size": 1.5, "mean_absolute_difference_in_changes_between_members_as_percent_of_their_mean_size": 6.0}, "RPBE against r²SCAN+rVV10": {"on_each_member's_sign": {"agree": 2, "disagree": 0}, "on_each_pair's_order": {"agree": 1, "disagree": 0}, "mean_difference": -0.156, "mean_absolute_difference_as_percent_of_the_mean_size": 7.6, "mean_absolute_difference_in_changes_between_members_as_percent_of_their_mean_size": 13.3}}}, {"quantity": "barrier for exchange with a surface atom, in eV", "methods_and_checks": ["Plane-wave PAW in the DFT code. Sites and paths were searched on a learned potential that was corrected to each member's first method, and were converged in every semilocal one, while any hybrid's values are single points. In an exchange the adatom takes a surface atom's place, and that atom becomes the adatom. On flat faces, mostly of metals, r²SCAN+rVV10's barriers have a median error of 26% against 87 measurements, which misses our mark of 20%."], "members": [{"member": "Mo(211)", "note": "Its own record lists a doubt.", "r²SCAN+rVV10": 1.848, "PBEsol": 1.765, "RPBE": 1.607}, {"member": "W(211)", "note": "Its own record lists a doubt.", "PBEsol": 2.369, "r²SCAN+rVV10": 2.495, "RPBE": 2.232}], "agreement": {"margin": 0.02, "all methods": {"on_each_member's_sign": {"agree": 2, "disagree": 0}, "on_each_pair's_order": {"agree": 1, "disagree": 0}}, "PBEsol against r²SCAN+rVV10": {"on_each_member's_sign": {"agree": 2, "disagree": 0}, "on_each_pair's_order": {"agree": 1, "disagree": 0}, "mean_difference": -0.105, "mean_absolute_difference_as_percent_of_the_mean_size": 4.8, "mean_absolute_difference_in_changes_between_members_as_percent_of_their_mean_size": 6.6}, "RPBE against r²SCAN+rVV10": {"on_each_member's_sign": {"agree": 2, "disagree": 0}, "on_each_pair's_order": {"agree": 1, "disagree": 0}, "mean_difference": -0.252, "mean_absolute_difference_as_percent_of_the_mean_size": 11.6, "mean_absolute_difference_in_changes_between_members_as_percent_of_their_mean_size": 3.4}}}, {"quantity": "adsorption energy, in eV", "methods_and_checks": ["Plane-wave PAW in the DFT code. Sites and paths were searched on a learned potential that was corrected to each member's first method, and were converged in every semilocal one, while any hybrid's values are single points. An adsorption energy is from the clean slab and the free atom, and is negative where the atom binds. Against 26 measured adsorption energies of metal atoms, nearly all on metals, r²SCAN+rVV10's median error is 26% (0.53 eV; always guessing the measured median gives 15%), and it binds too strongly in 21. That misses our mark of 10%."], "members": [{"member": "Mo(211)", "note": "Its own record lists a doubt.", "r²SCAN+rVV10": -5.533, "PBEsol": -5.807, "RPBE": -4.774}, {"member": "W(211)", "note": "Its own record lists a doubt.", "PBEsol": -6.18, "r²SCAN+rVV10": -5.992, "RPBE": -5.183}], "agreement": {"margin": 0.02, "all methods": {"on_each_member's_sign": {"agree": 2, "disagree": 0}, "on_each_pair's_order": {"agree": 1, "disagree": 0}}, "PBEsol against r²SCAN+rVV10": {"on_each_member's_sign": {"agree": 2, "disagree": 0}, "on_each_pair's_order": {"agree": 1, "disagree": 0}, "mean_difference": -0.231, "mean_absolute_difference_as_percent_of_the_mean_size": 4.0, "mean_absolute_difference_in_changes_between_members_as_percent_of_their_mean_size": 18.7}, "RPBE against r²SCAN+rVV10": {"on_each_member's_sign": {"agree": 2, "disagree": 0}, "on_each_pair's_order": {"agree": 1, "disagree": 0}, "mean_difference": 0.784, "mean_absolute_difference_as_percent_of_the_mean_size": 13.6, "mean_absolute_difference_in_changes_between_members_as_percent_of_their_mean_size": 10.9}}}]}